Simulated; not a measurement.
{"step": "Al(iPr-amd)(CH3)* → Al(iPr-amd)* + CH3*", "abbreviations": {"iPr-amd": "N,N'-diisopropylacetamidinate, C8H17N2"}, "face": "Ni₂Al₃(10-11)", "about": "Part of a network of reactions for the thermal atomic layer deposition of Ni2Al3 on itself. The slab was cut from the crystal at rev-vdW-DF2's lattice (a = 4.023, c = 4.895 Å), and is 8.5 Å thick, with its lowest 56% of atoms held and Al outermost. In rev-vdW-DF2 it had the lowest surface energy of 27 endings of 9 low-index faces that aren't polar, each in its smallest cell, at chemical potentials midway between those of the film's equilibria with its two neighbouring solids. In rev-vdW-DF2's tests of this slab with Cl, CO and an adatom, a finer k-mesh than the energies' moved an energy of adsorption by up to 0.01 eV (0.9%), a wider cell (where the site was the same) by 0.01 eV (0.9%), and more held layers by 0.04 eV (2.9%), where the percentages are of those energies' mean size.", "method": "Plane-wave PAW DFT in our DFT code. rev-vdW-DF2 made the structures and vibrations, from starts that learned potentials proposed, and r²SCAN+rVV10, optB88-vdW and RPBE are single points on those structures. optB88-vdW is close kin to rev-vdW-DF2, so their agreement shows little, and RPBE has no dispersion, so it binds large fragments too weakly. A star marks what is adsorbed. Each fragment is alone in its cell on a clean face, where a film that grows is crowded and rough. Energies are electronic, with no zero-point energy unless they say so. The slab is Al96Ni48, with its lowest 80 atoms held, in a cell of 1.93 nm² by 27.5 Å, with a dipole correction. Its k-mesh is 2×2 shifted for structures and 3×3 for energies, which are extrapolated from a Gaussian smearing of 0.2 eV. Each energy had a search for lower electronic states. rev-vdW-DF2's also tested for a magnet, and the other methods have spin only where it found one. Wavenumbers are with the slab held still, so by the reduced mass the stretch of a bond to one of its atoms is too low, by up to about half where that atom is much the lighter. Reactants and products are each at their lowest found, and apart, from runs that aren't among those timed here. Atoms count as bonded within 1.22 times the sum of their covalent radii plus 0.1 Å, and hollows of different stacking aren't told apart.", "search": "The learned potential PET-MAD began 18 scans and 40 guesses with the bonds half made, and refined the lowest, which it also tried at 24 other places. Another learned potential climbed from 32 copies of the lowest tops. DFT tried 4 of the lowest paths, and a lower one may exist. Moves between sites and conformers are taken to be faster than the step. One calculator jumped between all these structures, which is the likely cause of any warning on its trajectory's energy.", "known_errors": ["Against 15 barriers of small molecules on Ru, Rh, Ir and NiAl, derived from measurements (three are those of functionals that match molecular beams, one of them RPBE), the mean absolute error was 0.41 eV (46% of the mean size) in rev-vdW-DF2, 0.50 (55%) in r²SCAN+rVV10, 0.35 (39%) in optB88-vdW and 0.16 (18%) in RPBE. On average rev-vdW-DF2 put the 7 from the gas 0.56 eV (77%) too low, the 5 splittings on the surface 0.29 eV (31%) too low and the 3 recombinations 0.28 eV (22%) too high. In rev-vdW-DF2, 29 differences between them of over 0.2 eV (0.87 on average) were 58% off, and 86% had the right sign. So rev-vdW-DF2 missed our pass mark (0.2 eV and 25%, with differences under 50% off and 85% right in sign). RPBE met it. Trends between faces are barely tested. No measured case had a halogen, a precursor or a large ligand, or was on Mo or a silicide.", "In all 26 whole reactions that were checked against tabulated enthalpies (of metal halides, carbonyls and RuO₄), all four methods put the way from the gaseous precursor to the film too far uphill, by a mean 1.6 to 1.9 eV a molecule (47% to 57% of the mean size). Their spread doesn't show this error, and how it's shared among the steps is unknown.", "A random 162 steps were searched again on PET-MAD alone, about three times as hard and from another seed. In rev-vdW-DF2 its top was over 0.1 eV lower (about 14% of a typical barrier) in 24, and that much higher in 11. Only 10 of the lower ones were converged saddles that lead to the products, and those were at most 0.5 eV lower.", "As a test of the program alone, VASP made r²SCAN+rVV10 single points on the same structures for 1099 steps of smaller fragments without spin. Its barriers differed from our DFT code's by a mean 0.004 eV (0.6% of their mean size), and by at most 0.03."], "outcome": "The top is a saddle that was converged on DFT's forces, with a negative curvature along its mode. DFT relaxations from its two sides gave the structures before and after it. Those could stop at 0.05 eV/Å, so either may be a shelf and no true minimum.", "top_above_the_reactants_eV": {"rev-vdW-DF2": 1.16, "r²SCAN+rVV10": 1.29, "optB88-vdW": 1.2, "RPBE": 0.28, "range": "1.01 eV, 103% of their mean size (0.13 eV without RPBE)"}, "reaction_energy_eV": {"rev-vdW-DF2": 0.35, "r²SCAN+rVV10": 0.46, "optB88-vdW": 0.37, "RPBE": 0.3, "range": "0.16 eV, 43% of their mean size (0.11 eV without RPBE)", "signs": "agree"}, "rates": {"about": "By transition-state theory, at kT/h over the highest in free energy of the top and the two sides, with no tunnelling, diffusion or count of equivalent paths. Where two fragments meet, a constant is per site, and is to be multiplied by both coverages. The adsorbate's atoms vibrate harmonically on a rigid slab, with imaginary modes and those under 50 cm⁻¹ raised to that, which understates the entropy of what is loosely bound.", "°C": [200, 300, 400], "forward": {"rev-vdW-DF2_zero_point_change_to_the_top_eV": -0.01, "rev-vdW-DF2_prefactor_over_the_top_at_300_°C_per_s": "1.1e+15", "log10_rate_constant_per_s": {"rev-vdW-DF2": [2.6, 4.9, 6.5], "r²SCAN+rVV10": [1.3, 3.8, 5.5], "optB88-vdW": [2.2, 4.5, 6.2], "RPBE": [10.8, 11.4, 11.9], "range": [9.5, 7.6, 6.4], "range_without_RPBE": [1.3, 1.1, 1.0]}}, "backward": {"rev-vdW-DF2_zero_point_change_to_the_top_eV": 0.03, "rev-vdW-DF2_prefactor_over_the_top_at_300_°C_per_s": "2.5e+14", "log10_rate_constant_per_s": {"rev-vdW-DF2": [5.3, 7.0, 8.1], "r²SCAN+rVV10": [5.1, 6.8, 7.9], "optB88-vdW": [5.1, 6.8, 8.0], "RPBE": [13.0, 13.1, 13.1], "range": [7.9, 6.3, 5.2], "range_without_RPBE": [0.2, 0.2, 0.2]}}}, "in_rev-vdW-DF2": {"apart": {"Al(iPr-amd)(CH3)*": "Al to 3 Al; C to 1 Al; N to 1 Al (×2)", "Al(iPr-amd)*": "Al to 3 Al; C to 1 Al; N to 1 Al (×2)", "CH3*": "C to 1 Al"}, "along_the_path": {"before": {"eV_against_the_top_on_the_structures_mesh": -0.02, "parting_Al1–C2_Å": 2.24, "bonded": "Al to 3 Al; C to 1 Al"}, "top": {"eV_against_the_top_on_the_structures_mesh": 0.0, "parting_Al1–C2_Å": 2.55, "bonded": "Al to 3 Al; C to 1 Al"}, "after": {"eV_against_the_top_on_the_structures_mesh": -0.37, "parting_Al1–C2_Å": 4.42, "bonded": "Al to 3 Al; C to 1 Al"}}, "at_the_top": {"bonds_to_the_slab_Å": {"Al1–Al(s)": [2.67, 2.71, 3.12], "C2–Al(s)": [2.09]}, "own_bonds_Å": {"Al1–C2": 2.55, "Al1–C10": 2.39, "C6–C10": 1.5, "Al1–N11": 1.96, "C10–N11": 1.34, "N11–C12": 1.46, "C12–C14": 1.53, "C12–C18": 1.53, "Al1–N22": 1.98, "C10–N22": 1.34, "N22–C23": 1.46, "C23–C25": 1.53, "C23–C29": 1.53}, "bader_charge_e": -0.63, "bader_charges_e": {"Al1": 1.08, "C2": -0.77, "C6": 0.01, "C10": 0.98, "N11": -1.36, "C12": 0.4, "C14": 0.02, "C18": 0.02, "N22": -1.34, "C23": 0.39, "C25": 0.01, "C29": 0.02}, "work_function_eV": {"clean": 3.88, "with_it": 3.13}, "largest_move_of_a_slab_atom_Å": 0.33, "wavenumbers_cm-1": "72i 33 40 46 56 66 76 86 94 110 113 123 143 159 165 199 218 228 229 259 261 277 289 378 390 405 419 428 444 477 549 559 569 610 635 807 816 868 896 898 911 921 924 1008 1010 1058 1108 1116 1129 1153 1160 1190 1229 1294 1300 1323 1333 1342 1344 1351 1361 1363 1369 1406 1414 1424 1425 1426 1428 1431 1438 1439 1448 1449 1467 1495 2867 2902 2905 2913 2918 2922 2923 2930 2961 2986 2987 2991 2997 3001 3005 3009 3013 3013 3028 3061", "structure_Å": "Al1 0.00 0.00 2.32; C2 -1.76 -1.84 2.33; H3 -1.99 -2.92 2.26; H4 -2.64 -1.36 2.79; H5 -0.94 -1.83 3.08; C6 0.24 0.83 6.10; H7 -0.63 0.49 6.69; H8 1.15 0.43 6.55; H9 0.27 1.93 6.18; C10 0.09 0.41 4.67; N11 0.94 -0.38 4.00; C12 2.16 -0.98 4.50; H13 2.13 -0.98 5.61; C14 3.38 -0.18 4.05; H15 3.43 -0.15 2.95; H16 4.31 -0.63 4.42; H17 3.33 0.86 4.41; C18 2.24 -2.44 4.03; H19 2.26 -2.48 2.93; H20 1.37 -3.01 4.38; H21 3.15 -2.92 4.41; N22 -0.92 0.80 3.88; C23 -1.93 1.77 4.29; H24 -2.01 1.75 5.39; C25 -1.55 3.19 3.86; H26 -1.48 3.25 2.76; H27 -2.30 3.92 4.20; H28 -0.57 3.48 4.28; C29 -3.30 1.36 3.73; H30 -3.26 1.32 2.63; H31 -3.60 0.37 4.10; H32 -4.06 2.10 4.01; Al(s) 1.10 -1.09 0.14; Al(s) 0.44 1.65 0.22; Al(s) -1.73 -1.57 0.26"}}, "notes": ["Whatever has over nine atoms other than H is in a wider cell than the rest. Each energy is taken against its own cell's clean slab."], "run_times": ["a search for a fragment's poses with the learned potential PET-MAD (176 atoms): 1,524 s on 16 vCPUs (AMD EPYC).", "a search for a step's saddles with the learned potential PET-MAD (176 atoms): 3,026 s on 16 vCPUs (AMD EPYC).", "rev-vdW-DF2 search for a saddle and its ends in our DFT code, with the learned potential PET-MAD choosing the steps, 2 runs (176 atoms): 1,945 to 1,976 s each on 16 vCPUs (AMD EPYC).", "rev-vdW-DF2 relaxation of a slab in our DFT code (144 atoms): 128 s on 16 vCPUs (Intel Xeon).", "rev-vdW-DF2 single point on a slab in our DFT code, with a search for lower electronic states, 2 runs (144 atoms): 99 to 707 s each on 16 vCPUs (AMD EPYC, Intel Xeon).", "r²SCAN+rVV10 single point on a slab in our DFT code, with a search for lower electronic states, 2 runs (144 to 176 atoms): 291 to 380 s each on 16 vCPUs (AMD EPYC, Intel Xeon).", "optB88-vdW single point on a slab in our DFT code, with a search for lower electronic states, 2 runs (144 to 176 atoms): 102 to 112 s each on 16 vCPUs (AMD EPYC).", "RPBE single point on a slab in our DFT code, with a search for lower electronic states, 2 runs (144 to 176 atoms): 76 to 126 s each on 16 vCPUs (AMD EPYC).", "searches for saddles and their ends with a learned potential, and not DFT (176 atoms): 26 s on one shared H100.", "a run of our DFT code that needed more memory (176 atoms): 391 s on 16 vCPUs (AMD EPYC).", "rev-vdW-DF2 single point on a slab in our DFT code, with a search for lower electronic states (176 atoms): 313 s on 32 vCPUs (AMD EPYC).", "rev-vdW-DF2 force constants of an adsorbate by finite differences in our DFT code, 6 runs (176 atoms): 1,031 to 2,936 s each on 16 vCPUs (AMD EPYC, Intel Xeon)."]}